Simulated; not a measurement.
{"reaction": "NBr → N + Br", "what": "Loss of Br from nitrogen monobromide as a radical, in the gas", "about": "Each species is calculated as one uncharged molecule in vacuum, in its lowest form found, whatever its form in a real solid, liquid or vapour. Molecules are chosen to fill series, and some have never been made.", "series": ["Loss of Br from MBr as a radical, in the gas", "Loss of X from NX as a radical, in the gas", "Loss of Br from NBrₙ as a radical, in the gas"], "method": {"program": "The DFT code, in Gaussian basis sets, with all electrons and scalar relativity (X2C).", "structures": "Shapes, conformers and spins were searched with the learned potential OrbMol-v2. The lowest few of each spin were then relaxed in PBE0-D3(BJ), which also gave the harmonic vibrations. That used x2c-TZVPPall on C and H, and the energies' basis on other atoms.", "energies": "Single points on those structures, each with a search for lower electronic states, in x2c-TZVPPall (quadruple zeta from K on) with added diffuse functions, and with no counterpoise correction. Open shells are unrestricted, and so is a singlet where that lowers it. Each species has the spin that is lowest in ωB97M-V, which is the main method. ωB97M(2) is a double hybrid.", "CCSD(T)": "On restricted Hartree–Fock orbitals, in x2c-TZVPPall, plus MP2's change on going to x2c-QZVPPall with added diffuse functions. Hf to Hg instead have cc-pwCVTZ-PP and cc-pwCVQZ-PP, with core potentials. The valence is correlated, with any shells just under it, and the rest is frozen. It isn't extrapolated to a complete basis.", "thermal_terms": "An ideal gas at 1 bar, of rigid rotors with PBE0-D3(BJ)'s unscaled harmonic vibrations. The entropy of modes under about 100 cm⁻¹ is damped by Grimme's formula. Only one conformer counts, so entropies and free energies of floppy molecules are rough. All the methods share these terms, and the spin–orbit shift.", "charges_and_bond_orders": "Intrinsic charges and spin populations come from the DFT code's own form of intrinsic atomic orbitals, and bond orders are Wiberg–Mayer indices in similar orbitals.", "spin_orbit_coupling": "Only degenerate radicals' first-order lowering is counted, from their PBE0 orbitals, or for a free atom from the DFT code's built-in PBE atom."}, "check_against_measurements": "This reaction counts as unchecked, as the check had too few cases like it. On 36 measured main-group bond enthalpies (nearly all to H, halogens or alkyls, and none of them to Ga or In), ωB97M-V is off by a mean of 10 kJ/mol (3.1%), and passes the marks that were set beforehand.", "check_of_the_search": "Of 139 random reactions that were searched again, with 2.5 times the effort and other random starts, 0 of 263 species and 2 of 32 saddles came out over 4 kJ/mol lower. The largest fall in a barrier was 41 kJ/mol (13%). The reaction enthalpies moved by a mean of 0.1 kJ/mol (0.04%). That leaves out 1 whose repeat hadn't ended.", "products_less_reactants": {"enthalpy_at_298_K_kJ_per_mol": {"ωB97M-V": 206.4, "PBE0-D3(BJ)": 231.0, "r²SCAN-D4": 235.5, "ωB97M(2)": 199.3, "CCSD(T)": 195.5}, "agreement": "The 5 values agree on its sign. They span 40 kJ/mol, or 19% of ωB97M-V's.", "its_parts_kJ_per_mol": {"ωB97M-V electronic energy": 222.7, "spin–orbit shift": -15.3, "PBE0-D3(BJ) zero-point energy": -4.3, "heating to 298 K": 3.4}, "PBE0-D3(BJ)_entropy_at_298_K_J_per_mol_K": 93, "ωB97M-V_Gibbs_energy_at_1_bar_kJ_per_mol": {"298 K": 179, "500 K": 159, "700 K": 140}, "D3(BJ)_dispersion's_part_of_PBE0's_value_kJ_per_mol": 1.8}, "the_broken_bond_in_PBE0-D3(BJ)": {"ligand": "Br", "distances_Å": {"N–Br": 1.768}, "bond_order": 1.5, "relaxed_force_constant_N_per_m": 369, "ligand's_intrinsic_charge_e": 0.3, "ligand's_Bader_charge_e": 0.28, "electronic_energy_to_part_the_unrelaxed_fragments_kJ_per_mol": 247, "their_relaxation_afterwards_kJ_per_mol": {"the rest": 0, "the ligand": 0}}, "ceilings_on_the_rate": {"method": "A rough ceiling, as no path was searched: the equilibrium constant, times the rate at which the two products would rejoin if every collision of hard spheres 5 Å across did so, and at most kT/h. A barrier to rejoining, a change of spin or the need to line up makes the real rate lower, perhaps by powers of ten. It's the forward rate alone, in the high-pressure limit, so a small molecule at a reactor's pressure can be far slower, and a surface far faster. The rates aren't checked against measurements, and an error of 10 kJ/mol changes one 8-fold at 300 °C. The methods share their entropies, whose error can be tenfold too, and isn't in the spread.", "200 °C": {"log10_of_the_rate_per_s": {"ωB97M-V": -7.8, "PBE0-D3(BJ)": -10.5, "r²SCAN-D4": -11.0, "ωB97M(2)": -7.0, "CCSD(T)": -6.6}, "spread_across_methods_in_powers_of_ten": 4.4, "in_ωB97M-V": {"set_by": "the products' parting", "ΔH_kJ_per_mol": 208, "log10_of_the_prefactor_of_exp(−ΔH/RT)_per_s": 15.1}}, "300 °C": {"log10_of_the_rate_per_s": {"ωB97M-V": -3.9, "PBE0-D3(BJ)": -6.1, "r²SCAN-D4": -6.5, "ωB97M(2)": -3.2, "CCSD(T)": -2.9}, "spread_across_methods_in_powers_of_ten": 3.6, "in_ωB97M-V": {"set_by": "the products' parting", "ΔH_kJ_per_mol": 208, "log10_of_the_prefactor_of_exp(−ΔH/RT)_per_s": 15.1}}, "400 °C": {"log10_of_the_rate_per_s": {"ωB97M-V": -1.1, "PBE0-D3(BJ)": -3.0, "r²SCAN-D4": -3.3, "ωB97M(2)": -0.5, "CCSD(T)": -0.2}, "spread_across_methods_in_powers_of_ten": 3.1, "in_ωB97M-V": {"set_by": "the products' parting", "ΔH_kJ_per_mol": 209, "log10_of_the_prefactor_of_exp(−ΔH/RT)_per_s": 15.1}}}, "species": [{"species": "NBr", "name": "nitrogen monobromide", "formula": "BrN", "spin": "triplet", "⟨S²⟩_in_ωB97M-V": 2.014, "spins_tried": ["singlet", "triplet"], "starts_relaxed": {"by the learned potential": 18, "by DFT, until clearly higher": 2}, "in_PBE0-D3(BJ)": {"bonds_to_the_centre": [{"ligand": "Br", "count": 1, "distances_Å": {"N–Br": 1.768}, "bond_order": 1.5, "relaxed_force_constant_N_per_m": 369, "ligand's_intrinsic_charge_e": 0.3}], "centre's_charge_e": {"intrinsic": -0.3, "Bader": -0.28}, "centre's_intrinsic_spin_population": 1.76, "dipole_moment_D": 1.32, "highest_filled_level_eV": -8.03, "orbital_gap_eV": 5.25, "zero_point_energy_kJ_per_mol": 4.3, "entropy_at_298_K_J_per_mol_K": 235, "strongest_harmonic_infrared_bands_[cm⁻¹,km/mol]": [[724, 38]], "atoms_Å": "N 0.000 0.000 0.000; Br -1.582 -0.698 0.370"}}, {"species": "N", "name": "nitrogen atom", "formula": "N", "spin": "quartet", "⟨S²⟩_in_ωB97M-V": 3.753, "spins_tried": ["doublet", "quartet"], "in_PBE0-D3(BJ)": {"centre's_intrinsic_spin_population": 3.0, "dipole_moment_D": 0.0, "highest_filled_level_eV": -10.2, "orbital_gap_eV": 7.87, "zero_point_energy_kJ_per_mol": 0.0, "entropy_at_298_K_J_per_mol_K": 153, "atoms_Å": "N 0.000 0.000 0.000"}}, {"species": "Br", "name": "bromine atom", "formula": "Br", "smiles": "[Br]", "spin": "doublet", "⟨S²⟩_in_ωB97M-V": 0.752}], "run_times": ["search over shapes, conformers and spins, with the learned potential OrbMol-v2 (2 atoms): 8 s on 4 vCPUs (AMD EPYC).", "PBE0-D3(BJ) relaxations and vibrations, in the DFT code, 3 runs (1 to 2 atoms): 7 to 36 s each on 4 vCPUs (AMD EPYC, Intel Xeon).", "single points in four functionals, with PBE0's charges and bond orders, in the DFT code, 3 runs (1 to 2 atoms): 8 to 16 s each on 4 vCPUs (AMD EPYC, Intel Xeon).", "CCSD(T) in a triple-zeta basis, and MP2 in a quadruple-zeta one, in the DFT code, 3 runs (1 to 2 atoms): 4 to 9 s each on 4 vCPUs (AMD EPYC).", "PBE0-D3(BJ) single points of the two unrelaxed fragments, in the DFT code (1 atoms): 5 s on 4 vCPUs (AMD EPYC)."]}